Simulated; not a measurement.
{"formula": "Sr2Ir2Al", "space_group": "Immm", "property": "optical response and colour of a metal", "method": {"name": "r²SCAN", "program": "dft", "known_error": "In our tests on 21 metals, its reflectance near 633 nm missed the measured one by 4 percentage points in the median, but by 19 to 28 in copper, TiN and AuAl₂, and in an earlier test by 38 in VN."}, "notes": ["The spectrum is that of independent particles, without local fields or spin–orbit coupling. The free electrons' damping isn't calculated, but taken as 0.1 eV. The transitions between bands are smeared by 0.1 eV, and their lifetimes, which would smooth peaks and dips, are left out.", "A reflectance is a flat surface's at normal incidence, and the colour is that of its mirror reflection in daylight. They and ε are means over polarisations. The film is free-standing and has that mean ε, and the sunlight is AM1.5G. The sphere is far smaller than the wavelength, and a value for a range is a mean over photon energy. The dip is the lowest clear local minimum from 390 to 750 nm, and its place is only rough.", "The lowest plasmon is taken as the first energy at which ε₁ rises through zero with an ε₂ under 2, or under 5 if that zero is sharp. The strongest peak of energy loss can lie far higher. Over 8 eV ε₁ often grazes zero, so the plasmon can be many eV wide, and another zero could have counted. Its energy hasn't been tested against measurement."], "structure": {"cell": {"a": 4.058, "b": 5.759, "c": 9.727}, "sites": [["Sr", "4i", 0, 0, 0.2985], ["Ir", "4g", 0, 0.2703, 0], ["Al", "2b", 0, 0.5, 0.5]], "relaxed_in": "r²SCAN", "starting_structure": "a calculated one from the Alexandria database"}, "values": {"unscreened_plasma_energy_of_free_electrons_eV": 3.86, "least_unscreened_plasma_energy_over_polarisations_eV": 2.44, "polarisation_of_plasmon_and_onset": "along b", "lowest_plasmon_eV": 11.35, "interband_onset_eV": null, "reflectance_percent": {"450 nm": 41, "550 nm": 46, "633 nm": 50, "650 nm": 50}, "permittivity_at_633_nm": {"ε1": -0.34, "ε2": 16}, "dip_in_reflectance": {"wavelength_nm": 470, "reflectance_percent": 40}, "interband_ε2": {"0.5 eV": 33, "0.75 eV": 19, "1 eV": 16, "1.25 eV": 17, "1.5 eV": 13, "2 eV": 15, "3 eV": 11, "5 eV": 4.8}, "plasmonic_quality_−ε1/ε2_at_633_nm": 0.02, "colour_CIELAB": {"L*": 73, "a*": 2, "b*": 6, "C*": 6}, "sunlight_absorbed_by_an_opaque_piece_percent": 51, "daylight_through_a_10_nm_film_percent": 36, "width_of_hyperbolic_range_eV": 0.0, "absorption_of_a_small_sphere_in_water_um2_per_um3": {"400 to 700 nm": 16, "700 to 1350 nm": 6.3}, "mean_interband_ε2_from_800_to_2500_nm": 18}, "ground_state": {"method": "r²SCAN", "program": "dft", "energy_above_hull_meV_per_atom": 57, "magnetic_order": "none"}, "notes_on_the_results": {"notes": ["The free electrons' plasma energy is 3.86 eV (4.4 along a, 4.4 along b and 2.4 along c). The plasmon is given for light polarised along b, where the crystal conducts best. That polarisation's ε₁ first rises through zero at 1.47 eV, but with an ε₂ of 14 that is too damped to count as a plasmon. The lowest zero that is sharp, or has little loss, is the plasmon at 11.35 eV. By axis, the lowest plasmons are: none under 8 eV (a zero at 0.98 eV is too damped) along a, none under 8 eV (a zero at 1.47 eV is too damped) along b and 6.28 eV (a zero at 0.65 eV is too damped) along c.", "Up to 8 eV, the mean ε₂ of the transitions between bands has local peaks of 33 at 0.5 eV and 18 at 1.8 eV. For light polarised along b, the ε₂ of the transitions between bands is already over 1 at 0.3 eV, the lowest energy that is looked at, so no onset is given. A clear window, in which it stays under 1 just above the plasmon, is looked for only where the plasmon lies under 5 eV.", "At 633 nm, by axis, ε is −8.9 + 25i along a, −1.1 + 13i along b and 8.9 + 10i along c. Depending on the polarisation, it reflects 64% along a, 48% along b and 37% along c, a contrast of 27 points.", "The absorption of a small sphere of it in water has no strong, clear peak between 0.5 and 5 eV, but rises to 105 μm² per μm³ by 5 eV. The sphere's plasmon needs ε₁ near −3.5 and a small ε₂.", "From 2.73 eV to 4.08 eV, ε₁ is negative for one polarisation and positive for another, and that is the widest of several such stretches. But to count as hyperbolic it has to be larger in size than ε₂ in both, and no such range is 0.05 eV wide. Within that stretch it comes nearest at 3.73 eV, where ε is −2.2 + 8.8i along a, −4.3 + 11i along b and 5.6 + 15i along c.", "The remaining notes are on the crystal's structure and ground state.", "Spin–orbit coupling takes the ground state's density of states at the Fermi level from 0.37 to 0.47 per eV per atom."]}, "run_times": {"this_property": ["r²SCAN single point with independent-particle optics (5 atoms, 576 k-points, 288-point k-mesh for the optics, 83 bands, k·p interpolation between the k-points): 95 s on 4 vCPUs (Intel Xeon)."]}}